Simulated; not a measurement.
{"formula": "Ni2FeAl", "space_group": "I4/mmm", "property": "Bader charges", "method": {"name": "r²SCAN, with Bader's analysis of the density", "program": "our DFT code", "known_error": "In our tests on over 100 crystals, our DFT code's and VASP's mean charges of an element differed by 0.01 e in the median, and by about 0.3 e at most, in perchlorates, where our DFT code's match a calculation with all the electrons."}, "notes": ["A Bader charge is not an oxidation state: in a salt it's usually smaller, and in an alloy it also counts how the atoms share the space.", "Our own script averages the atoms' charges, and gives any maximum of the density on a bond between two like atoms of a non-metal or metalloid to those atoms.", "Electrons between the atoms, as in an electride, count as an atom's unless the density has a maximum there.", "The remaining notes are on the crystal's structure and ground state.", "r²SCAN puts the magnetic metals Cr, Fe and Co too low in energy beside many of their compounds, so one that has been made can seem unstable, most of all where that element is among its competing phases.", "r²SCAN can give a metal moments that are too large, or that the real one lacks, and can choose the wrong order."], "caution": "The crystal's structure or ground state is in some doubt; see the notes after the results.", "values": {"mean_charges_e": {"Ni": -1.07, "Fe": 0.32, "Al": 1.82}, "mean_basin_volumes_Å3": {"Ni": 14.7, "Fe": 11.1, "Al": 6.0}}, "structure": {"cell": {"a": 3.884, "c": 6.16}, "sites": [["Ni", "4d", 0, 0.5, 0.25], ["Fe", "2a", 0, 0, 0], ["Al", "2b", 0, 0, 0.5]], "relaxed_in": "r²SCAN", "starting_structure": "a calculated one from the Alexandria database"}, "ground_state": {"method": "r²SCAN", "program": "our DFT code", "energy_above_hull_meV_per_atom": 48, "magnetic_order": "ferromagnetic"}, "notes_on_the_results": {"notes": ["The remaining notes are on the crystal's structure and ground state.", "The crystal's relaxation moved far from the starting structure."]}, "run_times": {"this_property": ["Our DFT code, r²SCAN single point with Bader charges (4 atoms, 17×17×17 k-mesh, spin-polarised): 78 s on 4 vCPUs (Intel Xeon)."]}}